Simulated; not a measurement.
{"property": "capture of carriers at a defect's level", "host": "hafnon, HfSiO₄", "formula": "HfSiO4", "space_group": "I4_1/amd", "defect": "B on a site of Si", "symbol": "B_Si", "level": "(0/-1)", "series": ["Capture at the levels of B_Si in hafnon, HfSiO₄", "Capture at the (0/-1) level of B_Si in hafnon, HfSiO₄, alone and with a neighbouring defect", "Capture at the (0/-1) level of defects on a site of Si in hafnon, HfSiO₄", "Capture at the (0/-1) level of B on a cation's site, in several hosts"], "method": "Every value is calculated by DFT, and not measured, in our plane-wave PAW DFT code. Each is under its method's name: the screened hybrid HSE06; DD-r²SCAN, which is r²SCAN with a share of 1/ε∞ = 0.269 of unscreened exact exchange; the middle-range hybrid HISS; or plain r²SCAN, whose gap is too narrow. The cell has 180 sites, on r²SCAN's lattice, with one mean-value k-point and smooth cutoffs centred on 510 eV (HSE06 and HISS) and 540 eV (DD-r²SCAN and r²SCAN). Each charge's start came from a search of many sites, shapes and spins in r²SCAN and HSE06, on an earlier build. HSE06 relaxed those starts. To find two states that a downhill path joins, one charge's structure is then given the other charge and relaxed. Each method relaxed both states at those spins, and followed each along the line through the minima, with closed shells kept unpolarised. Lower electronic states were searched for at both minima's structures, and not at the other points. The points take a looser SCF tolerance than the default, which moved a test's energy by under 0.2 meV. Where the carrier leaves its orbital on the defect, the difference of the two curves is extended as a straight line. Levels have Kumagai and Oba's correction (Phys. Rev. B 89, 195205), and count from that method's own band edges. The ions beyond the cell are added, as a second vibration that a point charge displaces, to the relaxation energies, Huang–Rhys factors, light, barriers and cross-sections. Cross-sections follow Alkauskas, Yan and Van de Walle (Phys. Rev. B 90, 075202), on each method's anharmonic curves. All take HSE06's electron–phonon coupling with the bands within 26 meV of the edge, uncorrected for the cell's charge, and a point charge's Sommerfeld factor at HSE06's harmonic mean mass. That analysis is by our own code. There is no spin–orbit coupling, dispersion term, vibrational entropy or narrowing of the gap by vibrations.", "lab_check": {"result": "This kind missed most of the marks that were set before it was compared with measurements. Only its levels passed. The figures are HSE06's, mostly for Si, Ge and GaN, and no gate oxide or silicon nitride was checked.", "levels": "Passed in HSE06 and DD-r²SCAN, and missed in the other two. 55 of 57 were found, and missed by 0.13 eV on average (10% of the gap), and by up to 0.67. DD-r²SCAN's missed by 0.13, HISS's by 0.18 and r²SCAN's by 0.28. Differences within a host missed by 0.14 eV, which is 90% of their mean size, though those over 0.2 eV had the right sign in 93% of pairs. The only three in oxides (Ga₂O₃ and ZnO) were all about 0.4 eV too shallow (34 to 71% of their depth). HSE06's gaps of GaN and AlN are 8% too narrow, and the other hybrids' 5 to 16% too wide. Oxides' gaps may be further off.", "relaxation_energies": "Missed. 20 were too large by 0.17 eV on average (53% of the measured mean), as an offset and not a factor, and the other hybrids' were larger still. In GaN about 0.07 eV of that comes from how the measured ones are defined. Changes within a host were good to 28%, and those over 0.1 eV had the right sign in 96% of pairs. Ten phonon energies were 37% too low, largely as they leave out the ions beyond the cell.", "light": "Missed. All 16 energies were too low, by 0.45 eV on average (17%; DD-r²SCAN's missed by 12% and HISS's by 11%) and by up to 1.3 in ZnO, though changes over 0.2 eV within a host all had the right sign. Ten widths in GaN were within 11% on average, but their order was unreliable.", "cross_sections": "Missed badly. 30 of 44 got a value. The 16 that release under three times their relaxation energy were off by a median factor of 10, and by up to 10⁵. The other 14 were off by a median factor of about 6,000, and by up to 10¹⁰ or more, nearly all too low, as were all 7 at attractive centres.", "barriers": "Missed. The cross-sections' own had a value for only 11, which missed by 0.02 eV on average, or as much as their size. Of the 16 classical barriers on the curves, 8 were under 0.1 eV, and the rest were 0.12 to 2.3 eV. So a high barrier or a small cross-section here doesn't show that the real capture is slow."}, "known_error": "A random sample, of 69 levels of 25 defects, was repeated in HSE06 in a cell about twice as large, at one k-point. In gaps over 2 eV the levels moved by 0.3% of the gap on average, the relaxation energies by 1.5% of their mean and the barriers by 5% of theirs. In narrower gaps those were 1.3%, 7% and 27%, the last mostly in a few cases. Cross-sections typically moved under twofold, but at worst by over 10⁵ (in Ge). By the later, fuller set of those repeats, about one in nine distances between the minima, and one in seven Huang–Rhys factors, moved by 10% or more. Searching 26 crossings in all coordinates changed their barriers by about 20% of their mean, and lowered 5 by over 0.1 eV. In a small cell, VASP's HSE06 repeated 172 sums of the two relaxation energies to 0.3% of their mean in the wider gaps, and to 0.5% in the narrower. In one more it ended in another electronic state, and was 55% higher. A barrier that rests on an extended curve is rough. Searching 61 defects again, with three times the random moves, found a lower state at 7 of their 183 stable charges (4%).", "definitions": "Q is the mass-weighted distance along the straight line from the higher charge's minimum (x = 0) to the lower's (x = 1). A charge's relaxation energy is its energy at the other's structure above its own minimum. Its phonon energy is from the cell's curvature along Q about that minimum, and its Huang–Rhys factor counts the phonons in its relaxation. A barrier on the curves is the least classical energy at which the two states meet, with the carrier at its band's edge. Tunnelling or a crossing off the line can make a real activation energy far lower, and a repulsive centre's field adds to it. Marcus's is (released − λ)²/4λ, for the mean relaxation energy λ, where the two are within twofold. A capture is inverted if it releases more than the final charge's relaxation energy. Light's energies are vertical ones, between the level and that band's edge. They're given where they lie in the gap and both charges keep the carrier on the defect, and don't show that it glows. A width is at half height, for a Gaussian. It takes one vibration along the line for all those in the cell, and so is narrower than they would give wherever soft and stiff ones both take part. A cross-section is for direct capture by many phonons alone, into one final structure, and is the coefficient over √(3kT/m), with the density-of-states mass. It leaves out capture through excited or hydrogen-like states, other vibrations, Auger capture and light, so a real one can be far larger. The carrier is taken to be in its band, though many oxides trap holes by themselves. A host's atom between the sites, with an empty site beside it, has sometimes just swung aside by about 1 Å, with its bonds whole. A small v is a vacancy.", "notes_with_values_in_HSE06_unless_they_name_another_method": ["Some of these results are doubtful; see the notes after them."], "band_gap_eV": {"HSE06": 7.24, "DD-r²SCAN": 8.59, "HISS": 8.21, "r²SCAN": 5.99}, "level_above_valence_band_eV": {"HSE06": 1.17, "DD-r²SCAN": 2.02, "HISS": 1.83, "r²SCAN": 0.53}, "distance_between_the_minima_u½Å": {"HSE06": 3.18, "DD-r²SCAN": 4.01, "HISS": 3.99, "r²SCAN": 2.08}, "longest_move_of_an_atom_Å": {"HSE06": 0.2, "DD-r²SCAN": 0.45, "HISS": 0.45, "r²SCAN": 0.06}, "part_of_each_relaxation_energy_from_ions_beyond_the_cell_eV": 0.31, "states": [{"charge": 0, "net_spin_μB": 1, "structure_in_HSE06": "One B lies on a 4-fold site of Si, with 4 O at 1.45 to 1.63 Å.", "relaxation_is_a_rough_one_from_an_extended_curve_in": "r²SCAN", "relaxation_energy_eV": {"HSE06": 0.97, "DD-r²SCAN": 1.34, "HISS": 1.5, "r²SCAN": 0.61}, "phonon_energy_meV": {"HSE06": 28, "DD-r²SCAN": 26, "HISS": 27, "r²SCAN": 26}, "Huang_Rhys_factor": {"HSE06": 27.0, "DD-r²SCAN": 43.0, "HISS": 48.0, "r²SCAN": 15.0}}, {"charge": -1, "net_spin_μB": 0, "structure_in_HSE06": "One B lies on a 4-fold site of Si, with 4 O at 1.50 Å.", "relaxation_energy_eV": {"HSE06": 1.49, "DD-r²SCAN": 2.05, "HISS": 2.11, "r²SCAN": 0.75}, "phonon_energy_meV": {"HSE06": 33, "DD-r²SCAN": 44, "HISS": 45, "r²SCAN": 30}, "Huang_Rhys_factor": {"HSE06": 39.0, "DD-r²SCAN": 43.0, "HISS": 44.0, "r²SCAN": 18.0}}], "electron_capture": {"reaction": "B_Si(0) + e⁻ → B_Si(-1)", "centre": "neutral", "energy_released_eV": {"HSE06": 6.08, "DD-r²SCAN": 6.57, "HISS": 6.38, "r²SCAN": 5.47}, "barrier_on_the_curves_eV": {"HSE06": "over 2.5", "DD-r²SCAN": "over 2.5", "HISS": "over 2.5", "r²SCAN": "over 2.5"}, "Marcus's_barrier_eV": {"HSE06": "over 2.5", "DD-r²SCAN": "over 2.5", "HISS": "over 2.5", "r²SCAN": "over 2.5"}, "emitted_light_eV": {"HSE06": 4.59, "DD-r²SCAN": 4.51, "HISS": 4.27, "r²SCAN": 4.72}, "its_width_at_0_K_eV": {"HSE06": 0.61, "DD-r²SCAN": 0.59, "HISS": 0.6, "r²SCAN": 0.49}, "absorbed_light_that_frees_the_carrier_eV": {"HSE06": 7.05, "DD-r²SCAN": 7.91, "HISS": 7.88}, "doubts_on_the_cross_section": "In HSE06 the capture releases over three times its relaxation energy, where one vibration gives far too little, and other routes usually take over.", "direct_multiphonon_cross_section_at_300_K_cm²": {"HSE06": "under 1e-24", "r²SCAN": "under 1e-24"}, "in_HSE06": {"coupling_eV_per_u½Å": 0.0064, "coupling_taken_at": "B_Si(-1)", "Sommerfeld_factor_at_300_K": 1.0}}, "hole_capture": {"reaction": "B_Si(-1) + h⁺ → B_Si(0)", "centre": "attractive", "energy_released_eV": {"HSE06": 1.17, "DD-r²SCAN": 2.02, "HISS": 1.83, "r²SCAN": 0.53}, "barrier_rests_on_an_extended_curve_in": "DD-r²SCAN, HISS and r²SCAN", "barrier_on_the_curves_eV": {"HSE06": 0.02, "DD-r²SCAN": 0.07, "HISS": 0.01, "r²SCAN": 0.0}, "Marcus's_barrier_eV": {"HSE06": 0.0, "DD-r²SCAN": 0.02, "HISS": 0.0, "r²SCAN": 0.01}, "emitted_light_eV": {"HSE06": 0.2, "DD-r²SCAN": 0.68, "HISS": 0.33}, "absorbed_light_that_frees_the_carrier_eV": {"HSE06": 2.66, "DD-r²SCAN": 4.07, "HISS": 3.94, "r²SCAN": 1.28}, "doubts_on_the_cross_section": "A value over 1.2e-14 cm² passes what s-wave scattering allows at 300 K, so it only shows that the capture is very fast.", "direct_multiphonon_cross_section_at_300_K_cm²": {"HSE06": 8e-13, "r²SCAN": 5.2e-13}, "in_HSE06": {"coupling_eV_per_u½Å": 0.033, "coupling_taken_at": "B_Si(0)", "Sommerfeld_factor_at_300_K": 21.0, "coefficient_at_300_K_cm³_per_s": 5e-06, "cross_section_cm²": {"150 K": 1.5e-12, "450 K": 5.5e-13}, "its_activation_energy_near_300_K_eV": -0.02}}, "agreement_between_methods": {"the_level_lies": {"in the gap's lower half": "HSE06, DD-r²SCAN, HISS and r²SCAN"}, "the_lower_barrier_on_the_curves_is": {"the hole's": "HSE06, DD-r²SCAN, HISS and r²SCAN"}, "the_electron's_capture_is": {"inverted": "HSE06, DD-r²SCAN, HISS and r²SCAN"}, "the_hole's_capture_is": {"inverted": "HSE06, DD-r²SCAN and HISS", "not inverted": "r²SCAN"}, "range_of_λ_among_the_hybrids_as_percent_of_its_mean": 36}, "atoms_in_HSE06": {"orbital_that_takes_the_carrier": "By Löwdin's projections at x = 0.5 and one k-point, which can make like atoms differ, it has 62% on O4 (mostly p), 8% on O1 (mostly p), 8% on O2 (mostly p) and 6% on O3 (mostly p), and 1% on the half of the atoms that is furthest from the defect.", "bonds_and_near_distances_that_change_most_Å_from_0_to_-1": ["Hf2–O4 2.304 → 2.114", "Hf1–O4 2.375 → 2.185", "O4–B1 1.631 → 1.503", "Hf2–O7 2.222 → 2.331", "Hf2–O6 2.067 → 2.176", "Hf1–O5 2.284 → 2.382"], "columns": "atom | place at x = 0, in Å from the defect's middle | move to x = 1, in Å | moments at x = 0 and 1, in μB | Bader charges likewise", "nearest_atoms": ["B1 | 0.00 0.00 0.00 | 0.00 -0.17 -0.09 | 0.01 0.00 | 2.42 2.42", "O1 | -1.14 -0.10 0.89 | 0.00 -0.07 0.00 | 0.04 0.00 | -1.47 -1.47", "O2 | 1.14 -0.10 0.89 | 0.00 -0.07 0.00 | 0.04 0.00 | -1.47 -1.47", "O3 | 0.00 0.98 -1.07 | 0.00 -0.02 0.01 | 0.02 0.00 | -1.49 -1.47", "O4 | 0.00 -1.31 -0.97 | 0.00 0.00 -0.10 | 0.80 0.00 | -0.87 -1.47", "Hf1 | 0.00 -0.13 -3.03 | 0.00 -0.05 0.10 | 0.00 0.00 | 2.85 2.84", "Hf2 | 0.00 -3.54 -1.57 | 0.00 0.16 0.03 | 0.01 0.00 | 2.84 2.84", "O5 | 1.21 -0.16 -4.97 | 0.01 -0.01 -0.01 | 0.00 0.00 | -1.54 -1.55", "O6 | 0.00 -5.57 -1.17 | 0.00 0.05 0.01 | 0.00 0.00 | -1.53 -1.54", "O7 | -0.01 -4.67 -3.48 | 0.00 0.01 -0.01 | 0.00 0.00 | -1.54 -1.54"]}, "curves_in_HSE06": {"columns": "x | Q in u½Å | the cell's energy in eV above its own minimum, of B_Si(0) | of B_Si(-1). Brackets mark a point that the curve leaves out, as one charge's electrons are changing their state there or before it, and a dash one that wasn't obtained.", "points": ["-1.67 | -5.30 | 2.597 | 7.177", "-1.22 | -3.87 | 1.397 | 5.157", "-0.80 | -2.53 | 0.599 | 3.518", "-0.40 | -1.26 | 0.148 | 2.212", "0.00 | 0.00 | 0.000 | 1.186", "0.25 | 0.79 | 0.057 | 0.686", "0.50 | 1.59 | 0.216 | 0.314", "0.75 | 2.38 | 0.436 | 0.081", "1.00 | 3.18 | 0.666 | 0.000", "1.33 | 4.23 | 1.042 | 0.153", "1.65 | 5.24 | (1.609) | 0.617", "1.96 | 6.23 | – | 1.418", "2.28 | 7.24 | – | 2.622"]}, "host_crystal": {"primitive_cell_Å": ["3.2906 3.2906 2.9854", "-3.2906 -3.2906 2.9854", "3.2906 -3.2906 -2.9854"], "supercell_matrix": [[3, 1, 1], [-1, 0, 2], [-2, -3, -2]], "nearest_image_Å": 13.7, "means_over_directions_in_r²SCAN": {"optical_permittivity": 3.72, "static_permittivity": 11.6, "mean_longitudinal_optical_phonon_meV": 95}, "masses_of_one_band_and_valley_in_HSE06": {"electron": {"density_of_states": 6.1, "harmonic_mean": 2.6}, "hole": {"density_of_states": 3.6, "harmonic_mean": 2.3}}}, "notes_on_the_results": {"notes_with_values_in_HSE06_unless_they_name_another_method": ["In HSE06 the carrier moves to other atoms on the way to the valence band, and the curves follow it. Its first orbital might give a lower barrier.", "In DD-r²SCAN and HISS an atom ended over 0.25 Å from its start, so the values are for another structure than HSE06's.", "In DD-r²SCAN and HISS the carrier changes its orbital on the defect between the minima. The curves keep to one orbital, so barriers beyond that change are less sure."]}, "run_times": ["HSE06 relaxation and search for lower electronic states in our DFT code, 3 runs (180 atoms): 29 to 36 s each on one H100.", "HSE06 in our DFT code: both charges' relaxations, the points of both curves, and the searches for lower electronic states (180 atoms): 231 s on one H100.", "HSE06 relaxation of the perfect supercell, and band edges in the primitive cell, in our DFT code (180 atoms): 23 s on one H200.", "HSE06 electron–phonon couplings with the band edges in our DFT code (180 atoms): 262 s on one H100.", "DD-r²SCAN in our DFT code: both charges' relaxations, the points of both curves, and the searches for lower electronic states (180 atoms): 361 s on one H100.", "DD-r²SCAN relaxation of the perfect supercell, and band edges in the primitive cell, in our DFT code (180 atoms): 21 s on one H200.", "HISS in our DFT code: both charges' relaxations, the points of both curves, and the searches for lower electronic states (180 atoms): 346 s on one H100.", "HISS relaxation of the perfect supercell, and band edges in the primitive cell, in our DFT code (180 atoms): 57 s on one H200.", "r²SCAN in our DFT code: both charges' relaxations, the points of both curves, and the searches for lower electronic states (180 atoms): 1,097 s on 32 vCPUs (AMD EPYC 9755).", "r²SCAN relaxation of the perfect supercell, and band edges in the primitive cell, in our DFT code (180 atoms): 29 s on 32 vCPUs (AMD EPYC)."]}